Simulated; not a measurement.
{"material": "amorphous Ta₅₂Zn₁₉Ti₁₇Ge₁₂ oxide", "nominal_atomic_percent": {"Ge": 3.91, "O": 67.43, "Ta": 16.94, "Ti": 5.54, "Zn": 6.19}, "how_its_cells_were_made": "The learned potential PET-MAD-S 1.6 cooled 6 melts of about 100 atoms (starting temperature 3600 to 4300 K) at 80 to 95 K/ps, with its pressure corrected to DFT's, to 45% of their starting temperature, and then to 300 K in a few ps. VASP, in r²SCAN+rVV10 without spin, then relaxed each glass's atoms and volume at 0 K. Springs kept the hot anions from pairing. So fast a quench leaves more disorder than a real glass has, and the composition may really crystallise or unmix.", "cell": "Number 2 of 6. One cell's values scatter about the glass's.", "atoms_in_the_cell": {"Ge": 4, "O": 69, "Ta": 18, "Ti": 5, "Zn": 6}, "structure": {"method": "A learned potential's quench, last relaxed in r²SCAN+rVV10 by our DFT code.", "cubic_cell_side_angstrom": 11.055, "positions_angstrom": {"Ge": [[4.11, 0.75, 10.23], [2.46, 7.84, 1.65], [1.19, 5.88, 3.55], [4.65, 10.7, 7.41]], "O": [[7.15, 7.71, 10.38], [2.83, 0.61, 3.65], [5.03, 7.1, 5.09], [8.02, 0.14, 4.52], [1.06, 2.02, 2.19], [7.99, 10.41, 10.82], [5.56, 10.99, 3.06], [7.71, 2.69, 6.71], [0.41, 5.0, 9.93], [3.6, 9.39, 7.0], [2.66, 5.82, 9.5], [6.07, 1.64, 10.62], [10.19, 7.23, 10.49], [5.07, 10.8, 9.12], [3.65, 2.99, 5.16], [8.84, 8.56, 1.52], [2.53, 0.04, 9.7], [10.54, 4.14, 1.47], [3.35, 6.8, 7.04], [8.96, 9.06, 8.78], [10.48, 10.72, 2.82], [9.83, 1.1, 9.07], [10.16, 3.99, 7.22], [10.12, 8.09, 3.91], [0.12, 10.2, 8.17], [7.73, 3.66, 2.21], [2.16, 4.45, 3.19], [5.97, 10.51, 6.28], [3.84, 1.16, 7.08], [5.44, 4.9, 8.99], [3.91, 0.37, 0.89], [2.69, 4.23, 0.54], [0.92, 2.4, 10.09], [10.6, 6.82, 6.45], [1.16, 1.45, 7.68], [4.1, 9.17, 4.21], [3.59, 6.5, 2.13], [0.98, 7.82, 8.33], [0.14, 0.07, 0.15], [8.08, 6.55, 5.02], [5.95, 7.1, 7.59], [7.67, 0.45, 8.38], [6.47, 7.08, 1.9], [7.92, 5.22, 10.96], [4.45, 7.8, 9.81], [9.61, 2.17, 3.39], [4.06, 2.92, 2.72], [1.94, 8.03, 11.04], [10.74, 5.19, 4.2], [5.3, 4.61, 0.65], [1.25, 2.46, 5.15], [2.48, 3.8, 7.91], [6.54, 2.25, 4.41], [8.03, 5.56, 7.32], [8.15, 3.04, 9.34], [2.05, 9.33, 2.53], [8.99, 1.62, 0.69], [0.98, 6.84, 2.1], [2.2, 6.81, 4.6], [3.66, 2.45, 9.89], [5.52, 4.92, 3.15], [9.64, 9.47, 6.26], [1.36, 9.02, 5.57], [7.04, 8.72, 3.96], [4.22, 8.79, 1.51], [8.75, 3.97, 4.85], [5.79, 4.54, 5.84], [9.56, 1.16, 6.42], [8.65, 5.92, 2.53]], "Ta": [[6.89, 5.22, 1.54], [0.99, 6.92, 9.88], [3.84, 10.48, 2.53], [2.3, 2.44, 3.57], [3.23, 8.1, 5.62], [8.53, 7.75, 3.18], [9.5, 5.37, 6.09], [7.86, 1.16, 10.25], [6.45, 6.25, 6.02], [0.78, 0.55, 9.42], [2.44, 2.36, 6.72], [2.07, 3.83, 9.85], [8.66, 8.59, 10.63], [8.36, 1.94, 5.02], [9.46, 4.08, 2.93], [10.55, 1.03, 1.68], [4.38, 6.47, 8.62], [9.27, 10.63, 7.74]], "Ti": [[0.09, 8.59, 6.79], [6.45, 10.34, 4.52], [5.27, 3.49, 4.36], [3.81, 4.63, 1.92], [9.1, 2.57, 7.82]], "Zn": [[9.85, 5.11, 11.01], [0.49, 9.37, 3.69], [7.42, 4.95, 9.06], [5.53, 8.06, 0.3], [5.07, 7.54, 3.18], [5.34, 3.39, 10.18]]}}, "density": {"method": "The volume that VASP's r²SCAN+rVV10 gave after the learned potential's quench.", "known_error": "It was 4% from the measured density (root mean square) in 45 oxide glasses and dense films.", "g_per_cm3": 6.49}, "thermal_conductivity": {"method": "Calculated by the harmonic theory of Allen and Feldman, in r²SCAN+rVV10 without spin, by our plane-wave PAW DFT code. That relaxed the cell's atoms again at its volume, to 0.003 eV/Å, and found its force constants by perturbation theory, at 500 eV and Γ. They were interpolated to 4×4×4 wavevectors, with the long-ranged forces of the Born charges. A mode's diffusivity sums its couplings to the others by the heat flux, and we gave that sum's delta function a Gaussian's standard deviation of 1.1 meV, which is four spacings of the lower half of the modes. The modes have Bose–Einstein statistics, and the structure is frozen at every temperature. Anharmonicity, the long free paths of sound waves, any electrons' heat and a film's interfaces are left out.", "known_error": "It usually reads low, and it failed its check on films. For about 55 bulk oxide glasses at room temperature, it gave a median 0.8 of the measured value, and 0.65 to 1.1 for eight in ten. About a quarter of those were measured as diffusivities, which we multiplied by our own heat capacities. For 19 oxide and nitride films the median was 0.8 too, but that range was 0.5 to 1.6, and it predicted the changes between one laboratory's films no better than assuming none. In–Zn and In–Ga–Zn oxides read 0.45 to 0.75, and no oxide of Hf or Zr could be checked. Other temperatures are nearly unchecked, and the cold values can be much lower still, as Si₃N₄'s was at 100 K.", "cautions": ["Some of these results are doubtful; see the notes after them."], "at_300_k_w_per_m_k": 0.703, "along_x_y_and_z_at_300_k_w_per_m_k": [0.666, 0.711, 0.733], "by_temperature_w_per_m_k": {"100 K": 0.37, "150 K": 0.495, "200 K": 0.585, "250 K": 0.653, "300 K": 0.703, "400 K": 0.77, "500 K": 0.81, "600 K": 0.835}, "notes_on_the_results": {"cautions": ["In this cell, some interpolated modes away from Γ are imaginary, and are left out."]}}, "dielectric_response": {"method": "Perturbation theory in r²SCAN+rVV10 by our DFT code, on a shifted 2×2×2 mesh, with the ions' part from the harmonic modes at Γ. One soft mode can dominate that part in a cell.", "known_error": "These weren't themselves checked against measurements. In 356 oxide cells both constants were a median 2% above those of a method in VASP, whose static constant erred by about 25% against measured oxides. That one was 1.6 to 1.8 times too high for five of nine films with much La or Zr, and only 0.4 to 0.6 of the four highest measured constants, those of Nb₂O₅, SrTa₂O₆, LaLuO₃ and a bismuth borate.", "electronic_dielectric_constant": 4.16, "static_dielectric_constant": 18.4, "mean_born_charges_e": {"Ge": 4.13, "O": -2.36, "Ta": 5.99, "Ti": 4.82, "Zn": 2.36}}, "run_times": ["r²SCAN+rVV10 relaxation, perturbation theory with a field and Allen–Feldman sums in our DFT code (102 atoms): 717 s on 16 vCPUs (AMD EPYC)."]}